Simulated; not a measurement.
{"formula": "Sc6Ni2Ga", "space_group": "Immm", "property": "magnetic ground state among collinear orders", "method": {"name": "r²SCAN", "program": "dft", "known_error": "On metals of V to Ni other than oxides and halides in our tests, it told rightly whether a magnet has a net moment or is an antiferromagnet in 82 of 96, made strong magnets' net moments 14% too large on average, and gave moments to 13 of 22 that have no magnetic order. Its competing phases and elements may have used any of our builds. Put on one zero, their energies agreed within 0.13 meV per atom in nine of ten, but about one magnetic run in fifty ended in another state."}, "structure": {"cell": {"a": 8.741, "b": 8.801, "c": 9.174}, "sites": [["Sc", "8l", 0, 0.2975, 0.2354], ["Sc", "8m", 0.2023, 0, 0.1741], ["Sc", "8n", 0.2825, 0.3171, 0], ["Ni", "4g", 0, 0.1479, 0], ["Ni", "4i", 0, 0, 0.373], ["Ga", "2b", 0, 0.5, 0.5], ["Ga", "2d", 0.5, 0, 0.5]], "relaxed_in": "r²SCAN", "starting_structure": "a calculated one from the Alexandria database"}, "values": {"magnetic_order": "none", "kind_of_order_is_decided_in_this_method": true, "net_moment_μB_per_formula_unit": 0.0}, "ground_state": {"method": "r²SCAN", "program": "dft", "energy_above_hull_meV_per_atom": 3}, "notes_on_the_results": {"notes": ["No lower state came from starting with parallel or opposed spins."]}}